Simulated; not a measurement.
{"formula": "Sr", "space_group": "Fm-3m", "property": "the thermal expansion, the Grüneisen parameter, and the volume and bulk modulus when warm", "method": {"name": "quasi-harmonic phonons, starting from the crystal as relaxed in r²SCAN", "program": "The DFT code; the learned potential PET-OMat", "settings": {"functional": "r2SCAN", "axes": false}, "run_in": "r²SCAN", "in_general": "Phonons at a few wavevectors are calculated with the crystal pulled and pushed, after relaxing it in the chosen functional. Grüneisen's relation gives the expansion, at the volume of 0 K. Further anharmonicity and magnetic disorder are left out. For 50 simple crystals at 300 K, PBEsol and r²SCAN were typically 5–10% off measurement, and one time in ten a quarter off (Adachi, 2009; Corruccini and Gniewek, 1961; others). The DFT code gives the forces and stresses. Our own scripts take the compliance and the phonons by finite differences, and sum over the modes. Learned potentials, on structures that they relaxed, usually guide the choice of wavevectors and swelling.", "caveats": ["Here the full approximation takes each frequency as a straight line in the strain. In our test on seven cubic crystals, a fifth to a third of its rise over the first-order value came from that simplification."]}, "values": {"mean_linear_thermal_expansion_at_300_K_by_r²SCAN_in_10⁻⁶/K": null, "mean_linear_thermal_expansion_from_300_to_1000_K_by_r²SCAN_in_10⁻⁶/K": null, "mean_Grüneisen_parameter_at_300_K_by_r²SCAN": null, "thermal_pressure_coefficient_at_300_K_by_r²SCAN_in_MPa/K": null, "Reuss_bulk_modulus_at_300_K_by_r²SCAN_in_GPa": null, "heat_capacity_at_constant_pressure_at_300_K_by_r²SCAN_in_J/(K·mol_of_atoms)": null, "volume_at_300_K_with_vibrations_by_r²SCAN_in_Å³_per_atom": null, "mean_linear_thermal_expansion_at_300_K_in_the_full_quasi-harmonic_approximation_by_r²SCAN_in_10⁻⁶/K": null, "share_of_the_positive_part_of_the_expansion_at_300_K_that_modes_with_a_negative_Grüneisen_parameter_cancel_by_r²SCAN_in_%": null}, "structure": {"cell": {"a": 6.116}, "sites": [["Sr", "4a", 0, 0, 0]], "relaxed_in": "r²SCAN", "starting_structure": "a measured one from the Crystallography Open Database"}, "notes_on_the_results": {"notes": ["Thermal expansion, quasi-harmonic to first order, in the DFT code with r²SCAN. The expansion isn't settled, since small strains and shifts of the atoms are enough to put the electrons in another state. Also, some modes change so steeply with strain that the approximation fails by 300 K, as it does near a soft mode or in a very anharmonic crystal. The mode most at fault lies at 79 cm⁻¹, and has a Grüneisen parameter of 11.7. Taken at face value it gives a mean linear coefficient of 26.1 × 10⁻⁶/K. The numbers that follow may be far off, and aren't counted as results. The phonons are frozen waves at 6 special wavevectors, in supercells of up to 6 atoms, with the crystal pulled and pushed by up to 0.8%. The wavevectors were chosen by the learned potential PET-OMat, which gives 23.3 × 10⁻⁶/K for the mean coefficient, on a structure that the potential relaxed and DFT didn't.", "At 300 K the mean linear coefficient is 26.1 × 10⁻⁶/K. The mean coefficient is 24.0 at 100 K, 25.7 at 200 K, 26.4 at 400 K and 26.5 at 500 K. By 700 K its mean length has changed by over 1.7%, beyond which this first-order theory isn't trusted. At face value, and if the crystal stays solid, it gives 26.8 at 700 K, 27.2 at 1000 K, 27.6 at 1300 K and an average of 26.7 from 300 to 1000 K, which isn't counted as a result. The modes and the stiffness are kept as at 0 K, so a real crystal's coefficient usually rises further when hot.", "At 300 K the coefficient is the mean Grüneisen parameter, 1.26, times the heat capacity, 0.74 J/(K cm³), over three times the bulk modulus, 11.9 GPa by Reuss's bound, all at the volume that zero-point motion gives at 0 K. The first two multiply to the thermal pressure coefficient, by which the pressure rises at fixed volume: 0.94 MPa/K. The full quasi-harmonic approximation, which lets the crystal soften as it swells, gives 34.9 × 10⁻⁶/K, which is no surer. Here the full approximation takes each frequency as a straight line in the strain. In our test on seven cubic crystals, a fifth to a third of its rise over the first-order value came from that simplification.", "The lowest third of the modes, at 45 cm⁻¹ on average, have a Grüneisen parameter of 1.19, and add 8.0 × 10⁻⁶/K to the mean coefficient. For the middle third (71 cm⁻¹) those are 0.96 and 6.4, and for the highest (89 cm⁻¹) 1.70 and 11.3. Each parameter may be off by 0.4 or more. The electrons add 0.4 × 10⁻⁶/K to the mean coefficient. Modes with a negative Grüneisen parameter cancel 7% of what the rest adds.", "Zero-point motion changes the static crystal's volume by +0.38%, and warming to 300 K by a further +2.02%, which makes 58.56 Å³ per atom. That takes the bulk modulus from the static crystal's 12.0 GPa to 11.4. The heat capacity at 300 K is 25.6 J/(K·mol of atoms) at constant volume, and 26.3 at constant pressure. Of each, 0.9 is the electrons'.", "The calculated modes' frequencies follow, in cm⁻¹ at the volume of 0 K, with each one's Grüneisen parameter under an even pressure in brackets. At q = (1/6, 1/6, 1/6), which stands for 7.4% of the zone: 2 × 23 (2.71), 51 (1.58). At L, which stands for 3.7% of the zone: 2 × 39 (8.20), 79 (12). At q = (1/2, 1/6, 1/6), which stands for 22.2% of the zone: 48 (0.82), 53 (0.70), 79 (1.30). At q = (1/2, 1/2, 1/6), which stands for 22.2% of the zone: 47 (−1.36), 66 (0.94), 90 (1.35). At q = (5/6, 1/6, 1/6), which stands for 22.2% of the zone: 73 (0.87), 77 (1.03), 95 (1.34). At q = (5/6, 1/2, 1/6), which stands for 22.2% of the zone: 61 (0.74), 83 (1.20), 93 (1.38). Here q is in the reciprocal axes of the conventional cell.", "In DFT the crystal is stable at the wavevectors that were calculated, near the volume that zero-point motion gives it, and hasn't been tested elsewhere. The electrons are smeared by 0.25 eV, which can hide an instability that comes from states near the Fermi level. The crystal is stable throughout the zone in the learned potential PET-OMat, on a structure that the potential relaxed and DFT didn't. Left out are defects, melting and other changes of phase, and any anharmonicity beyond the modes' shift with strain. The spins keep their order at 0 K, so what its loss does to the volume, which makes Invar and other magnets shrink, is left out too."]}, "run_times": {"this_calculation": ["The learned potential PET-OMat, relaxation, and quasi-harmonic phonons in supercells (1-atom unit cell): 23 s on 4 vCPUs (Intel Xeon).", "r²SCAN single point, 8 runs (spin-polarised): from 8 s (1 atom, 16×16×16 k-mesh) to 4.6 min (2 atoms, 256 k-points) on 4 vCPUs (AMD EPYC), summing to 6.3 min.", "r²SCAN single point, 10 runs (6 atoms, spin-polarised): from 54 s to 11 min (both of those: 84 k-points) on 16 vCPUs, summing to 42 min.", "Together these used 12 vCPU-hours."]}}